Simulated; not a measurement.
{"title": "Fe dissolved in hexagonal NbN", "series": ["Fe in conducting nitrides, between the sites", "Fe in conducting nitrides, on a metal's site", "Fe in conducting nitrides, on a non-metal's site", "Guests in hexagonal NbN, between the sites", "Guests in hexagonal NbN, on the N site", "Guests in hexagonal NbN, on the Nb site"], "method": "Plane-wave PAW DFT in our DFT code, in a neutral periodic cell of the ideal crystal, of fixed size, at 0 K, with no zero-point energy or spin–orbit coupling. The learned potential PET-OMat-S 1.0 proposed starting structures, and gives none of the values. r²SCAN relaxed them with quicker settings: a 2×2×2 k-mesh, a smearing of 0.2 eV, coarser grids, larger cores for a host's late metals, and plane waves that fade out around 390 eV. r²SCAN's energies are single points at those structures, on a 6×6×6 mesh (interpolated from a coarser one) with that cutoff at 510 eV and a search for lower electronic and magnetic states, and are extrapolated from a smearing of 0.1 eV to none. PBEsol, RPBE and optB86b-vdW gave single points on the coarse mesh, with spin only where r²SCAN has moments and with those structures stretched to each one's own lattice, and take r²SCAN's correction for the mesh.", "definitions": "A solution energy is that of putting one guest atom in the crystal, and is positive where that costs energy. The guest comes from body-centred cubic Fe, whose atoms' moments, in μB, are 2.6 in r²SCAN, 2.1 in PBEsol, 2.2 in RPBE and 2.1 in optB86b-vdW. A removed host atom goes to a reservoir at either of two limits. Each is where the host meets that pure element (body-centred cubic Nb; N₂ gas) or, if that comes first, where the other element's vacancies cost nothing. Each method has its own limits, which are named as in r²SCAN. These are outer bounds, which ignore antisites, the host's other compounds and any that the guest would form. A relaxation volume is by how much the defect would swell the crystal at a fixed shape (which the bulk modulus also assumes), from the cell's pressure. The strain energy is roughly what that swelling would take off the solution energy, and hasn't been taken off. A route's highest saddle includes the making of any vacancy, and so is its activation energy in equilibrium, along its easiest direction. Routes and sites that aren't listed aren't compared, and may be lower.", "known_errors": "These solution energies haven't been checked against measurements. Interstitials' barriers in compounds haven't been checked against measurements. In compounds, activation energies were on average 51% off the measured ones, and 9 of 10 were too high. That misses our mark for the values. In tests, a final mesh 1.6 times as dense moved 9 solution energies by 0.03 eV on average (0.9% of their size, and 0.06 eV at most). Cells of twice the size moved 15 solution energies by 0.05 eV on average (1.4% of their size, and 0.19 eV at most). VASP in our DFT code's place moved 9 solution energies by 0.01 eV on average (0.3% of their size, and 0.03 eV at most).", "host": {"name": "hexagonal NbN", "structure": "WC type", "space_group": "P-6m2 (187)", "r²SCAN lattice constants, Å": [2.953, 2.953, 2.876], "r²SCAN bulk modulus, GPa": 332, "supercell": "128 sites, at least 11.5 Å from their images", "formation energy, eV per atom": {"r²SCAN": -1.33, "PBEsol": -1.33, "RPBE": -0.95, "optB86b-vdW": -1.34}, "r²SCAN mean Bader charges, e": {"Nb": 1.59, "N": -1.59}, "r²SCAN chemical potentials, in eV from the pure elements'": {"Nb-rich": {"Nb": 0.0, "N": -2.66}, "N-rich": {"Nb": -2.66, "N": 0.0}}}, "sites": {"on the Nb site": {"solution energy, eV": {"against pure Nb": {"r²SCAN": 2.78, "PBEsol": 2.83, "RPBE": 2.56, "optB86b-vdW": 2.8}, "Nb-rich": {"r²SCAN": 2.78, "PBEsol": 2.83, "RPBE": 2.56, "optB86b-vdW": 2.8}, "N-rich": {"r²SCAN": 0.13, "PBEsol": 0.17, "RPBE": 0.65, "optB86b-vdW": 0.13}}, "agreement": "r²SCAN, PBEsol, RPBE and optB86b-vdW put its value against pure Nb from 2.56 to 2.83 eV, a spread of 10% of r²SCAN's value.", "in r²SCAN": {"guest's nearest atoms' distances, Å": {"N": [2.28, 2.28, 2.28, 2.28, 2.28, 2.28], "Nb": [2.82, 2.82, 2.93, 2.93, 2.93, 2.93, 2.93, 2.93]}, "guest's Bader charge, e": 0.83, "guest's Bader volume, Å³": 10.4, "guest's moment, μB": 2.91, "relaxation volume, Å³": -3.2, "those distances in the perfect crystal, Å": {"N": [2.23, 2.23, 2.23, 2.23, 2.23, 2.23], "Nb": [2.88, 2.88]}, "guest's distance from the site, Å": 0.0, "largest move of a host atom, Å": 0.06, "strain energy of the fixed cell, eV": 0.01, "atoms around the guest (x y z from it, Å)": "N 1.51 -0.88 1.46; N 1.52 -0.88 -1.46; N 0.00 1.75 -1.46; N 0.00 1.75 1.46; N -1.52 -0.88 1.46; N -1.52 -0.88 -1.46; Nb 0.00 0.00 2.82; Nb 0.00 0.00 -2.82; Nb 1.45 2.54 0.00; Nb 2.93 -0.01 0.00; Nb -1.45 2.54 0.00; Nb -1.48 -2.53 0.00; Nb 1.48 -2.53 0.00; Nb -2.93 -0.01 0.00"}}, "on the N site": {"solution energy, eV": {"against pure N": {"r²SCAN": 8.96, "PBEsol": 8.32, "RPBE": 7.57, "optB86b-vdW": 8.24}, "Nb-rich": {"r²SCAN": 6.3, "PBEsol": 5.66, "RPBE": 5.66, "optB86b-vdW": 5.57}, "N-rich": {"r²SCAN": 8.96, "PBEsol": 8.32, "RPBE": 7.57, "optB86b-vdW": 8.24}}, "agreement": "r²SCAN, PBEsol, RPBE and optB86b-vdW put its value against pure N from 7.57 to 8.96 eV, a spread of 16% of r²SCAN's value.", "in r²SCAN": {"guest's nearest atoms' distances, Å": {"Nb": [2.34, 2.34, 2.34, 2.34, 2.34, 2.34], "N": [2.92, 2.92, 3.0, 3.0, 3.0, 3.0, 3.01, 3.01]}, "guest's Bader charge, e": -0.55, "guest's Bader volume, Å³": 11.9, "guest's moment, μB": 1.42, "relaxation volume, Å³": 10.5, "guest's moment in the other methods, μB": {"PBEsol": 0.0, "RPBE": 0.24, "optB86b-vdW": 0.0}, "those distances in the perfect crystal, Å": {"Nb": [2.23, 2.23, 2.23, 2.23, 2.23, 2.23], "N": [2.88, 2.88]}, "guest's distance from the site, Å": 0.01, "largest move of a host atom, Å": 0.12, "strain energy of the fixed cell, eV": 0.08, "atoms around the guest (x y z from it, Å)": "Nb -0.01 -1.81 -1.48; Nb -0.01 -1.81 1.48; Nb 1.56 0.91 -1.48; Nb 1.56 0.91 1.48; Nb -1.57 0.91 1.48; Nb -1.57 0.91 -1.48; N -0.01 0.00 -2.92; N -0.01 0.00 2.92; N 1.48 -2.61 0.00; N 3.00 0.02 0.00; N -1.49 -2.61 0.00; N 1.51 2.59 0.00; N -3.01 0.02 0.00; N -1.52 2.59 0.00"}}, "added, as an interstitial": {"solution energy, eV": {"r²SCAN": 6.75, "PBEsol": 6.24, "RPBE": 6.23, "optB86b-vdW": 6.23}, "agreement": "r²SCAN, PBEsol, RPBE and optB86b-vdW put it from 6.23 to 6.75 eV, a spread of 8% of r²SCAN's value.", "in r²SCAN": {"form": "The guest lies off the sites, 1.58 Å from the nearest.", "guest's nearest atoms' distances, Å": {"N": [1.8, 1.91, 1.91], "Nb": [2.31, 2.31, 2.31, 2.31]}, "guest's Bader charge, e": -0.16, "guest's Bader volume, Å³": 9.0, "guest's moment, μB": 0.67, "relaxation volume, Å³": 14.2, "atoms around the guest (x y z from it, Å)": "N 0.00 -1.80 0.00; N 1.56 1.10 0.00; N -1.56 1.10 0.00; Nb -1.58 -0.76 -1.50; Nb -1.58 -0.76 1.50; Nb 1.58 -0.76 -1.50; Nb 1.58 -0.76 1.50; Nb 0.00 1.93 -1.47; Nb 0.00 1.93 1.47; N 0.00 -1.59 -2.89; N 0.00 -1.59 2.89; N -2.97 -1.58 0.00; N 2.97 -1.58 0.00; N -1.49 0.99 -2.89; N 1.49 0.99 -2.89; N -1.49 0.99 2.89; N 1.49 0.99 2.89", "strain energy of the fixed cell, eV": 0.15}}}, "compared": {"Nb-rich": {"lowest of these sites": {"r²SCAN": "Nb site", "PBEsol": "Nb site", "RPBE": "Nb site", "optB86b-vdW": "Nb site"}, "each route's highest saddle over the guest on its lowest site, eV": {"as an interstitial": {"r²SCAN": 7.16, "PBEsol": 6.47, "RPBE": 6.53, "optB86b-vdW": 6.43}, "by Nb vacancies": {"r²SCAN": 5.98, "PBEsol": 6.1, "RPBE": 5.24, "optB86b-vdW": 6.05}, "by N vacancies": {"r²SCAN": 7.01, "PBEsol": 5.99, "RPBE": 6.08, "optB86b-vdW": 6.0}}, "lowest of these routes": {"r²SCAN": "by Nb vacancies", "PBEsol": "by N vacancies", "RPBE": "by Nb vacancies", "optB86b-vdW": "by N vacancies"}}, "N-rich": {"lowest of these sites": {"r²SCAN": "Nb site", "PBEsol": "Nb site", "RPBE": "Nb site", "optB86b-vdW": "Nb site"}, "each route's highest saddle over the guest on its lowest site, eV": {"as an interstitial": {"r²SCAN": 9.82, "PBEsol": 9.13, "RPBE": 8.44, "optB86b-vdW": 9.1}, "by Nb vacancies": {"r²SCAN": 3.32, "PBEsol": 3.44, "RPBE": 3.33, "optB86b-vdW": 3.38}, "by N vacancies": {"r²SCAN": 14.98, "PBEsol": 13.97, "RPBE": 11.81, "optB86b-vdW": 14.01}}, "lowest of these routes": {"r²SCAN": "by Nb vacancies", "PBEsol": "by Nb vacancies", "RPBE": "by Nb vacancies", "optB86b-vdW": "by Nb vacancies"}}}, "run_times": ["r²SCAN relaxation of the perfect supercell, in our DFT code (128 atoms): 78 s on 16 vCPUs (AMD EPYC).", "r²SCAN single points at the full cutoff, on the fine mesh with a search for lower electronic states, and on the coarse mesh, in our DFT code (128 atoms): 542 s on 16 vCPUs (AMD EPYC).", "single points in PBEsol, RPBE, optB86b-vdW, in our DFT code (128 atoms): 111 s on 8 vCPUs (AMD EPYC).", "relaxations of a reference crystal or molecule in each functional, in our DFT code, 8 runs (1 to 2 atoms): 7 to 20 s each on 8 vCPUs (AMD EPYC).", "a search for single sites' forms with the learned potential PET-OMat-S 1.0, which only proposes structures, 2 runs (128 atoms): 41 to 51 s each on 4 vCPUs (Intel Xeon).", "r²SCAN relaxations of one site, in our DFT code, 2 runs (128 atoms): 409 to 518 s each on 8 vCPUs (AMD EPYC 9755, Intel Xeon 6975P-C).", "r²SCAN single points at the full cutoff, on the fine mesh with a search for lower electronic states, and on the coarse mesh, in our DFT code, 4 runs (128 to 129 atoms): 30 to 37 s each on one H100.", "single points in PBEsol, RPBE, optB86b-vdW, in our DFT code, 3 runs (128 to 129 atoms): 32 to 54 s each on one H100.", "a search for forms and paths with the learned potential PET-OMat-S 1.0, which only proposes structures (129 atoms): 893 s on 8 vCPUs (Intel Xeon).", "a stretch of the search for the lowest path, which is many r²SCAN relaxations and elastic bands, in our DFT code (129 atoms): 631 s on one H100."]}